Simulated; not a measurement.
{"material": "rutile TiO₂ with 1 Er for Ti and 1 F for O in 8 formula units, in the lowest arrangement found, stress-free", "wanted": "its permittivity, soft modes and gap, as a capacitor's dielectric", "series": ["rutile TiO₂ with 1 M for Ti and 1 F for O in 8 formula units, in the lowest arrangement found, stress-free: M changes", "rutile TiO₂ with 1 Er for Ti in 8 formula units, made neutral, in the lowest arrangement found, stress-free: what makes it neutral changes", "rutile TiO₂ with n times 1 Er for Ti and 1 F for O, in the lowest arrangement found, stress-free: the share changes"], "method": "Plane-wave PAW DFT in VASP 6.6.1 (a patched build, r10 and r13), at 0 K and without spin, in a neutral periodic cell, Ti₇ErO₁₅F. It has a cutoff of 600 eV, mostly the GW potentials, a correction for Pulay stress, and 16 k-points, moved a quarter of a step off Γ. The 4f shell of Er is held in the core. The learned potential PET-MAD relaxed all 5 distinct arrangements of the added and missing atoms. It then searched for distortions from 184 shaken starts, and PBEsol relaxed its lowest 3 minima and went on from the lowest. The arrangements had two searches, of which the second and longer favoured symmetric ones, and replaced the first only if PBEsol put it 3 meV per formula unit lower. Each functional relaxed the atoms and the lattice itself, and went on downhill wherever a vibration at Γ was unstable, alone or with a strain, whose stiffness was taken from the learned potential. So only distortions with this cell's period were tried. PBEsol then relaxed the cell again from the forms into which a field of 1 MV/cm, in any functional, had switched it while storing under a quarter of its work. The forms that the field gave in the LDA were also relaxed in their own functional. The other functionals relaxed PBEsol's lowest too, and each kept its own lowest. Force constants are by central differences: along all 69 directions in PBEsol, and along the soft and polar ones (11 in r²SCAN+rVV10 and 14 in the LDA) in the others, with PBEsol's between the rest. Optical permittivities and Born charges are by perturbation theory, which VASP doesn't have for meta-GGAs. So each permittivity that is labelled r²SCAN+rVV10 has that functional's structure and forces, but PBEsol's optical part and Born charges on that structure. For fields of 1 MV/cm, the atoms are relaxed at fixed strain under the field's forces on their zero-field Born charges, with the symmetry that the field leaves. Gaps are on a finer mesh through Γ. A hybrid's is for the r²SCAN+rVV10 structure, as PBEsol's gap there plus the hybrid's change from it on a coarse mesh. The dielectric-dependent hybrid is PBE0 with its share of exact exchange set to 1 over PBEsol's mean optical permittivity there.", "definitions": "Permittivities are relative and at fixed strain, for one domain with classical ions at 0 K, and have no part from moving walls, hopping defects or carriers. a, b and c are the conventional axes of the ideal rutile structure, as this cell deforms them. Where it shears them, values along a, b and c are along the three perpendicular directions that lie nearest to them. A mean is a third of the trace. A numerical range is for every force constant being 0.1 eV/Å² stiffer or softer, and a permittivity is given as over a value where a direction that carries a dipole is too flat to resolve. The permittivity between two fields is the change in electric displacement over the change in field, each applied to the relaxed cell. An axis's soft mode is the lowest transverse vibration that gives at least a tenth of the ions' permittivity along it, or else the one that gives most. Where several give about a tenth, a slight change in the forces can change which that is. A negative frequency is an imaginary one. A polar distortion is one that allows a polarisation which the ions on their ideal sites wouldn't, and may be only a dopant's off-centring. Shifts are from the nearest ideal sites, less the anions' mean shift. Their polarisation has no part from the electrons, and includes that of the atoms that move around a dopant or vacancy, which isn't ferroelectricity. Space groups hold within 0.012 Å, and coordinations are Hoppe's effective ones. A cell's framework is the bonds of the cations on Ti's sites, up to 1.3 times each one's mean length. The cell counts as its phase while it keeps most of the ideal framework's bonds, gains few others, and keeps roughly its shape, so it may be tilted, distorted, or rebuilt around a dopant.", "known_errors": ["Against measurements, where the first method is judged by marks that were set beforehand. In these checks alone, a cell with any polar distortion counts as having a 1/ε of 0, since none of the measured crystals is ferroelectric.", "1/ε of rutile, anatase, SnO₂ and GeO₂ at room temperature, in r²SCAN+rVV10, PBEsol and the LDA: 7 values are off by a mean 27%, 31% and 21%, or with signs −23%, −31% and −19% (mark 20%). That misses.", "1/ε of rutile, titanates and BaZrO₃ under 50 K, in r²SCAN+rVV10, PBEsol and the LDA: 6 values are off by a mean 32%, 49% and 31%, or with signs −27%, −49% and −2.7% (mark 20%). That misses.", "1/ε between undoped oxides or their axes, in r²SCAN+rVV10, PBEsol and the LDA: 20 changes are off by 23%, 24% and 26% of their mean size (mark 50%); the sign is right in 20, 20 and 20 of 20 (mark 80%). That passes. Scored again afterwards, with each polar cell's own permittivity: 20 changes are off by 24%, 26% and 26% of their mean size; the sign is right in 20, 19 and 20 of 20.", "1/ε with doping or alloying, in rutile, perovskites and MgO, where Al in rutile has only a sign, in r²SCAN+rVV10, PBEsol and the LDA: 7 changes are off by 132%, 122% and 136% of their mean size (mark 50%); the sign is right in 8, 5 and 7 of 10 (mark 80%). That misses. Scored again afterwards, with each polar cell's own permittivity: 7 changes are off by 62%, 72% and 63% of their mean size; the sign is right in 8, 6 and 7 of 10.", "SrTiO₃'s permittivity between ±1 MV/cm at room temperature, from a fit that is probably extrapolated, and which of two directions in rutile a field lowers more, in r²SCAN+rVV10, PBEsol and the LDA: 1 value is off by 39%, 54% and 17%, or with signs 39%, 54% and 17% (mark 30%); the sign is right in 1, 1 and 1 of 1 (mark 100%). That misses.", "Undoped oxides' soft modes at room temperature, in r²SCAN+rVV10, PBEsol and the LDA: 11 values are off by a mean 17%, 27% and 15%, or with signs −14%, −27% and −9% (mark 15%). That misses.", "Undoped oxides' lattice constants at room temperature, in r²SCAN+rVV10, PBEsol and the LDA: 12 values are off by a mean 0.2%, 0.3% and 1.2%, or with signs −0.2%, −0.3% and −1.2% (mark 0.5%). That passes.", "Undoped oxides' optical permittivity, which for the first method is PBEsol's on its structure, in r²SCAN+rVV10, PBEsol and the LDA: 7 values are off by a mean 15%, 16% and 15%, or with signs 15%, 16% and 15% (mark 10%). That misses.", "Undoped oxides' gaps, mostly optical ones, in HSE06, the dielectric-dependent hybrid, r²SCAN+rVV10, PBEsol and the LDA: 18 values are off by a mean 8%, 6%, 29%, 42% and 40%, or with signs −2.6%, 3.0%, −29%, −42% and −40% (mark 10%); 11 changes are off by 38%, 20%, 38%, 48% and 43% of their mean size (mark 50%); the sign is right in 10, 11, 10, 9 and 10 of 11 (mark 80%). That passes.", "Undoped rutile TiO₂ is much too soft here. Its permittivity in r²SCAN+rVV10 is about 270 along a and 440 along c, against a measured 90 and 167 at room temperature, and 115 and 251 at 4 K (Samara and Peercy). So it probably turns polar too readily with strain or dopants. In PBEsol even the stress-free crystal distorts, by its vibration at (½, ½, ¼), which the real one doesn't.", "A ferroelectric cell's permittivity is that of one frozen domain. So a dopant or strain that makes it more polar can lower it here, and yet raise it at room temperature, by bringing the Curie point nearer. No such permittivity has a check against measurements.", "A finer k-mesh moved a soft mode's force constant by up to 0.1 eV/Å² in rutile, anatase and SrTiO₃, which is about 3% of a permittivity of 100, and 30% of one of 1,000. Equivalent axes can differ by as much. Four cases were repeated whole on finer meshes, which moved their gaps by under 1%.", "In the first 63 repeats in Quantum ESPRESSO, with other potentials, PBEsol's 1/ε differed by a median 3%. Soft crystals differed more: KTaO₃'s permittivity was about 330 here and 2,500 there, and BaO's 109 and 75.", "A doped cell is one arrangement, and not an average over them. So the arrangement, and the cell's shape, can decide the sign of a change, and of a trend with the share.", "The learned potential slightly favours polar forms. Of the first 135 cells that were searched again from another seed, two ended lower, by 1 and 4 meV per formula unit. "], "doubts": ["Some of these results are doubtful; see the notes after them."], "static_permittivity_along_a_b_c": {"r²SCAN+rVV10": [86.7, 86.7, 71.8], "PBEsol": [69.1, 69.1, 65.7], "LDA": [74.8, 74.8, 66.0]}, "mean_static_permittivity": {"r²SCAN+rVV10": 81.7, "PBEsol": 68.0, "LDA": 71.9}, "principal_static_permittivities": {"r²SCAN+rVV10": [59.2, 80.7, 105], "PBEsol": [29.0, 65.7, 109], "LDA": [54.2, 66.3, 95.0]}, "optical_permittivity_along_a_b_c": {"PBEsol on the r²SCAN+rVV10 structure": [6.22, 6.22, 7.06], "PBEsol": [6.08, 6.08, 6.91], "LDA": [6.33, 6.33, 7.13]}, "along b (the most polarisable axis in PBEsol)": {"static_permittivity's_numerical_range": {"r²SCAN+rVV10": [82.2, 92.5], "PBEsol": [67.2, 71.2], "LDA": [71.9, 78.5]}, "permittivity_between_fields_of_±1_MV_per_cm": {"r²SCAN+rVV10": 140, "PBEsol": 67.5, "LDA": 131}, "polarisation_gained_in_each_field_uC_per_cm2": {"r²SCAN+rVV10": [17.33, 7.36], "PBEsol": [5.89, 5.88], "LDA": [6.16, 16.95]}, "energy_stored_in_each_field_J_per_cm3": {"r²SCAN+rVV10": [4.55, 3.63], "PBEsol": [2.9, 2.9], "LDA": [3.02, 5.97]}}, "soft_mode_along_a_b_c_per_cm": {"r²SCAN+rVV10": [58, 58, 125], "PBEsol": [167, 167, 113], "LDA": [71, 71, 117]}, "its_share_of_the_ions'_permittivity": {"r²SCAN+rVV10": [0.17, 0.17, 0.16], "PBEsol": [0.66, 0.66, 0.23], "LDA": [0.11, 0.11, 0.15]}, "the_cell's_lowest_and_highest_optical_vibration_per_cm": {"PBEsol": [46, 807]}, "gap_eV": {"r²SCAN+rVV10": 2.51, "PBEsol": 2.2, "LDA": 2.1, "HSE06": 3.71, "dielectric-dependent hybrid": 3.54}, "dielectric-dependent_hybrid's_share_of_exact_exchange": 0.154, "space_group": {"r²SCAN+rVV10": "Cm, whose arrangement is itself polar", "PBEsol": "Cm, whose arrangement is itself polar", "LDA": "Cm, whose arrangement is itself polar"}, "a_b_c_A": {"r²SCAN+rVV10": [4.668, 4.668, 3.021], "PBEsol": [4.687, 4.687, 3.012], "LDA": [4.624, 4.624, 2.992]}, "angles_deg": {"r²SCAN+rVV10": [89.9, 89.9, 87.6], "PBEsol": [89.8, 89.8, 87.0], "LDA": [89.9, 89.9, 87.8]}, "volume_per_formula_unit_A3": {"r²SCAN+rVV10": 32.89, "PBEsol": 33.03, "LDA": 31.96}, "mean_polar_shift_of_Ti_along_a_b_c_A": {"r²SCAN+rVV10": [-0.003, -0.003, 0.004], "PBEsol": [0.051, 0.051, 0.005], "LDA": [0.034, 0.034, 0.005]}, "polarisation_of_the_ions'_shifts_by_formal_charges_uC_per_cm2": {"r²SCAN+rVV10": 1.1, "PBEsol": 13.1, "LDA": 9.0}, "what_explains_them_in_r²SCAN+rVV10": {"by_element": {"Ti": {"mean_bond_A": 1.938, "shortest_bond_A": 1.783, "coordination": 5.5, "largest_shift_A": 0.21, "mean_PBEsol_born_charge_along_a_b_c_e": [5.75, 5.75, 6.74]}, "Er": {"mean_bond_A": 2.178, "shortest_bond_A": 2.137, "coordination": 6.0, "largest_shift_A": 0.05, "mean_PBEsol_born_charge_along_a_b_c_e": [4.26, 4.26, 5.04]}, "O": {"largest_shift_A": 0.25, "mean_PBEsol_born_charge_along_a_b_c_e": [-2.86, -2.86, -3.36]}, "F": {"largest_shift_A": 0.05, "mean_PBEsol_born_charge_along_a_b_c_e": [-1.62, -1.62, -1.85]}}, "framework's_bonds": {"ideal": 48, "lost": 0, "new": 0}, "valence_edge": {"over_the_mean_potential_at_the_oxygen_cores_eV": 122.6, "elements'_shares": {"O": 0.97}}, "conduction_edge": {"over_the_mean_potential_at_the_oxygen_cores_eV": 125.11, "elements'_shares": {"Ti": 0.95}}}, "changes": {"from": "rutile TiO₂, stress-free", "1000 over the mean static permittivity": {"r²SCAN+rVV10": 9.1, "PBEsol": 12.6, "LDA": 9.8, "methods_agree_on_the_sign": "yes"}, "the permittivity between fields of ±1 MV/cm along the most polarisable axis": {"r²SCAN+rVV10": -164.0, "PBEsol": -347.5, "LDA": -141.0, "methods_agree_on_the_sign": "yes"}, "the gap, in eV": {"r²SCAN+rVV10": 0.3, "PBEsol": 0.33, "LDA": 0.26, "HSE06": 0.31, "dielectric-dependent hybrid": 0.54, "methods_agree_on_the_sign": "yes"}}, "r²SCAN+rVV10_structure": {"cell_A": [[4.766, 4.766, 0.009], [4.569, -4.569, 0.0], [-4.673, -0.104, -6.046]], "fractional_positions": {"Ti": "0.3821 0.8818 0.7636; 0.1478 0.6310 0.2620; 0.8800 0.3638 0.7276; 0.6082 0.1220 0.2441; 0.9718 0.9955 0.9909; 0.7797 0.7497 0.4993; 0.4736 0.5045 0.0089", "Er": "0.2572 0.2497 0.4995", "O": "0.3927 0.1897 0.7877; 0.3927 0.5980 0.7877; 0.0610 0.7511 0.5021; 0.4346 0.7499 0.4998; 0.1015 0.3143 0.2118; 0.1015 0.8976 0.2118; 0.1923 0.4996 0.9991; 0.8718 0.0664 0.7423; 0.8718 0.6759 0.7423; 0.5737 0.2492 0.4983; 0.9362 0.2507 0.5014; 0.6317 0.4353 0.2584; 0.3130 0.0039 0.0078; 0.6957 0.0010 0.0020; 0.6317 0.8231 0.2584", "F": "0.7976 0.4965 0.9930"}}, "notes_on_the_results": {"doubts": ["The functionals differ more than twofold on the polarisation of its ions' shifts, so their static permittivities are for different states.", "In r²SCAN+rVV10 and the LDA a field of 1 MV/cm seems to switch the cell to another polarisation or form, which may even lie slightly lower, so the permittivity between the fields includes that jump, and may not be reversible.", "In r²SCAN+rVV10 and the LDA the cell is polar, so its permittivity may be a frozen ferroelectric's, and far from that at room temperature."]}, "run_times": ["a search with the learned potential PET-MAD, 3 runs (24 atoms): 97 to 147 s each on 16 vCPUs (AMD EPYC).", "a search with the learned potential PET-MAD, 3 runs (24 atoms): 148 to 173 s each on 32 vCPUs (AMD EPYC).", "PBEsol relaxation in VASP, 17 runs (24 atoms): 45 to 723 s each on 16 vCPUs (AMD EPYC, Intel Xeon).", "PBEsol forces on displaced atoms in VASP, 20 runs (24 atoms): 611 to 1,371 s each on 16 vCPUs (AMD EPYC, Intel Xeon).", "r²SCAN+rVV10 relaxation in VASP, 7 runs (24 atoms): 197 to 1,349 s each on 16 vCPUs (AMD EPYC, Intel Xeon).", "PBEsol permittivity and Born charges by perturbation theory in VASP, 4 runs (24 atoms): 582 to 3,341 s each on 16 vCPUs (AMD EPYC, Intel Xeon).", "r²SCAN+rVV10 forces on displaced atoms in VASP, 12 runs (24 atoms): 671 to 1,198 s each on 16 vCPUs (AMD EPYC, Intel Xeon).", "LDA relaxation in VASP, 7 runs (24 atoms): 91 to 808 s each on 16 vCPUs (AMD EPYC, Intel Xeon).", "LDA forces on displaced atoms in VASP, 12 runs (24 atoms): 144 to 967 s each on 16 vCPUs (AMD EPYC, Intel Xeon).", "r²SCAN+rVV10 relaxation under constant forces in VASP, 7 runs (24 atoms): 871 to 1,902 s each on 16 vCPUs (AMD EPYC, Intel Xeon).", "PBEsol relaxation under constant forces in VASP, 4 runs (24 atoms): 366 to 478 s each on 16 vCPUs (AMD EPYC).", "LDA permittivity and Born charges by perturbation theory in VASP, 2 runs (24 atoms): 900 to 1,085 s each on 16 vCPUs (AMD EPYC, Intel Xeon).", "LDA relaxation under constant forces in VASP, 4 runs (24 atoms): 249 to 832 s each on 16 vCPUs (AMD EPYC, Intel Xeon).", "r²SCAN+rVV10 levels on a fine mesh in VASP (24 atoms): 681 s on 16 vCPUs (AMD EPYC).", "PBEsol levels on a fine mesh in VASP, 5 runs (24 atoms): 221 to 378 s each on 16 vCPUs (AMD EPYC, Intel Xeon).", "LDA levels on a fine mesh in VASP (24 atoms): 325 s on 16 vCPUs (AMD EPYC).", "HSE06 single point in VASP, 4 runs (24 atoms): 407 to 865 s each on 32 vCPUs (AMD EPYC, Intel Xeon).", "dielectric-dependent hybrid single point in VASP (24 atoms): 563 s on 32 vCPUs (AMD EPYC)."]}